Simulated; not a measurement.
{"material": "amorphous SiO₂/largely crystalline HfO₂ with an oxide layer of Sr, at 3.6×10¹⁴ cations/cm²", "family": "thinner and thicker dipole layers between amorphous silica and largely crystalline hafnia", "design": {"dopant": "Sr", "codopant": null, "share": 50, "cations": 4}, "added_cations_1e14_per_cm2": {"Sr": 3.63}, "method": "Learned potentials made this structure. NEP89 quenched the two films, and PET-MAD relaxed them, and then, with every mass set to 25 u, melted the middle of the stack at 5000 K, held it at 3200 K for 4.5 ps, cooled it to 1400 K in 9 ps and then to 100 K, and relaxed it. r²SCAN at 500 eV (PAW, Γ point, dipole correction) then relaxed it for up to 12 steps, towards 0.12 eV/Å. Atoms tagged 0 stayed where the potentials put them, and those tagged 2 moved as one body. The undoped stacks' and crystalline oxides' values were calculated beforehand in the DFT code, with the same PAW files. A threshold shift is the vacuum step of a blank, which is the same stack with a layer of HfO₂, less this stack's. The blank's layer has as many cations as this one. What HSE06 adds to the blank is taken from a blank with eight. No cell was tested for whether bonds still join the silica to the hafnia.", "check_against_measurements": "At this dose the method failed its check. With La, Al and Y, mean shifts from the blank were 0.165 V off, where predicting no shift gives 0.166, though the three came out in the measured order. From the stack with no layer, which wasn't the check's zero, they were 0.05 V off. The measured values were interpolated or scaled from other doses, and the other elements and quantities are unchecked at this one. Measured with Sr alone, in other stacks: the most negative of five caps of unknown dose (Kirsch et al., Applied Physics Letters, 2008), whose shifts were 0.25 to 0.6 V in size (Sivasubramani et al., VLSI Symposium 2007).", "limits": "There is no silicon channel, gate metal or fixed charge, and the layer was put at the interface by hand. The potentials have no explicit long-range electrostatics. PET-MAD's energies favour large dipoles more than r²SCAN's do, so it probably exaggerates differences between layers. The slab's free faces can set its gap. The melt's height is fixed by an assumed volume for each oxide, which the added thickness mostly repeats.", "note": "This is one small glass. Its step scatters from glass to glass by 0.6 to 1.2 V, depending on the layer, so only the mean of many is a prediction. A state's shares are as the DFT code divides it among the atoms, and another division would give other shares.", "zero_of_the_shifts": "The blank only adds HfO₂ to HfO₂, which should shift nothing, yet its vacuum step lies 0.21 ± 0.05 V from that of the stack with no layer, for an unknown cause. So the zero of these shifts is unsure by about that much, and those from the blank were mostly more negative than the measured ones.", "threshold_shift_of_all_cells_V": {"mean": -0.639, "standard_error": 0.076, "cells": 128, "mean_from_the_stack_with_no_layer": -0.425}, "r2SCAN": {"vacuum_step_hafnia_less_silica_eV": -1.063, "slab_gap_eV": 4.142, "highest_filled_state_shares": {"O": 0.95, "Si": 0.0, "Hf": 0.04, "Sr": 0.01}, "lowest_empty_state_shares": {"O": 0.4, "Si": 0.01, "Hf": 0.59, "Sr": 0.0}, "threshold_shift_V": -0.334, "largest_force_left_eV_per_angstrom": 0.087, "dopants": {"Sr": {"effective_coordination_number": 6.16, "oxygen_bond_angstrom": 2.571, "share_of_its_oxygens_on_Si": 0.55, "share_of_its_oxygens_on_Hf": 0.73}}, "Si_O_Si_bridges": 42, "oxygens_on_one_Si": 13, "O_O_bonds": 0}, "structure_from_the_learned_potentials": {"cell_angstrom": [10.5, 10.5, 27.0], "elements": "O Si Si Si O O O Si O O O Si Si O Si O Si Si Si O Si O O Si O O O Si Si O O O O O Si O O Si O O Si O O O O Si O O Si O O O O Si O Si O O O Si Si O O Si O O O O O O O O O O O O O O O Hf O O O Hf O O O Hf O O Hf O Hf O O O O Hf O O O Hf O O Hf O O Hf Hf Hf O O O Hf O Hf O O O O O Hf Hf Hf Hf O O O Hf Hf O O Hf O O O Hf Hf Hf O Hf O O O O O Sr Sr O Sr Sr O", "tags": "00111100000110111001000110100110001110100111110011010100111110001101111012212111111212121221211121122221122121122121221212122111122212221121222111111111", "positions_angstrom": [[3.377, 3.662, 5.685], [4.443, 4.417, 6.669], [6.96, 6.36, 8.91], [6.677, 2.905, 11.489], [3.017, 9.498, 12.567], [10.196, 8.298, 11.755], [4.053, 10.207, 8.134], [3.452, 9.07, 7.131], [10.32, 10.194, 5.499], [0.429, 7.787, 6.782], [9.6, 4.135, 6.996], [3.278, 0.606, 12.201], [4.522, 10.101, 9.659], [0.727, 4.237, 5.041], [7.03, 2.908, 18.031], [3.861, 0.697, 10.69], [9.438, 9.607, 11.098], [1.226, 7.245, 8.13], [0.24, 4.218, 8.115], [10.094, 0.36, 11.914], [5.361, 7.169, 6.613], [0.87, 9.965, 7.954], [9.397, 2.346, 5.008], [4.677, 4.26, 9.778], [0.698, 1.436, 9.763], [4.699, 8.564, 6.227], [5.542, 9.54, 12.29], [9.644, 3.925, 5.41], [10.428, 0.563, 8.629], [1.885, 1.321, 14.87], [6.996, 1.338, 11.761], [4.219, 6.012, 6.546], [7.773, 5.666, 7.641], [6.551, 6.678, 5.621], [3.228, 2.15, 14.52], [10.023, 5.648, 11.315], [10.045, 3.78, 9.461], [0.819, 9.331, 6.453], [5.571, 3.866, 18.063], [2.749, 7.837, 7.969], [1.814, 3.294, 5.888], [5.594, 2.966, 10.295], [4.057, 2.182, 15.953], [4.117, 1.278, 13.417], [1.8, 6.749, 11.979], [0.496, 6.988, 11.1], [6.019, 4.172, 6.276], [0.948, 5.666, 8.227], [6.639, 10.316, 11.364], [3.699, 4.638, 11.012], [9.992, 1.498, 7.375], [9.404, 10.125, 9.54], [1.41, 1.772, 5.478], [9.603, 4.135, 10.945], [2.364, 9.515, 6.003], [7.235, 5.285, 6.131], [1.898, 1.421, 12.136], [2.811, 3.533, 13.83], [0.702, 7.628, 9.623], [0.516, 1.566, 11.365], [4.251, 8.564, 11.914], [4.112, 3.984, 8.194], [5.928, 7.349, 8.141], [10.37, 1.303, 5.794], [7.937, 9.403, 11.624], [7.833, 6.948, 10.077], [1.483, 3.366, 7.486], [4.472, 7.103, 12.448], [4.092, 8.666, 10.301], [5.878, 5.378, 9.712], [8.027, 3.826, 11.122], [8.346, 4.826, 5.015], [0.332, 4.348, 16.798], [3.352, 5.479, 20.175], [10.351, 0.228, 20.172], [8.359, 1.762, 18.402], [6.851, 8.006, 19.984], [5.048, 6.859, 18.266], [6.768, 2.079, 16.506], [3.346, 8.407, 17.911], [6.891, 7.025, 16.302], [1.565, 6.863, 18.3], [6.27, 3.635, 12.881], [10.352, 4.005, 21.56], [8.637, 9.337, 17.863], [8.6, 2.711, 21.932], [8.295, 4.042, 17.778], [1.602, 1.342, 20.454], [10.338, 1.642, 16.488], [5.101, 7.964, 21.94], [3.352, 4.004, 21.557], [3.359, 10.045, 16.436], [5.104, 1.341, 20.454], [6.543, 9.645, 16.138], [1.723, 5.879, 14.438], [4.561, 5.572, 14.487], [3.35, 2.753, 19.971], [10.306, 8.256, 17.807], [4.995, 1.466, 18.392], [1.606, 5.152, 21.991], [3.352, 0.226, 20.168], [8.602, 6.597, 20.471], [1.601, 2.711, 21.925], [8.704, 4.746, 14.657], [5.02, 5.772, 16.433], [8.602, 10.408, 21.988], [10.353, 5.481, 20.179], [6.873, 8.345, 17.827], [10.351, 9.261, 21.567], [1.474, 0.389, 16.68], [1.755, 1.922, 18.197], [5.102, 2.71, 21.926], [10.344, 2.756, 19.973], [8.424, 5.695, 16.498], [5.102, 5.15, 21.99], [1.629, 5.884, 16.455], [10.343, 8.008, 19.985], [8.599, 7.965, 21.946], [8.621, 6.806, 18.32], [6.85, 2.754, 19.972], [10.436, 3.027, 11.832], [8.601, 1.344, 20.457], [5.182, 0.381, 16.723], [5.104, 6.593, 20.468], [6.853, 4.003, 21.559], [6.611, 4.672, 15.978], [5.123, 9.414, 18.192], [8.6, 2.038, 14.252], [7.244, 3.309, 14.656], [3.352, 9.26, 21.563], [6.854, 5.48, 20.176], [1.603, 10.406, 21.985], [10.119, 2.893, 17.925], [5.101, 10.406, 21.986], [1.599, 7.965, 21.938], [8.604, 5.152, 21.992], [3.218, 5.41, 13.042], [3.719, 3.013, 17.927], [6.852, 9.259, 21.566], [1.534, 9.452, 18.195], [1.602, 6.594, 20.468], [6.853, 0.226, 20.172], [3.35, 8.004, 19.983], [3.243, 4.693, 16.984], [3.261, 7.252, 16.282], [6.126, 10.289, 9.823], [6.841, 6.222, 12.102], [1.239, 8.269, 14.035], [10.234, 6.894, 16.236], [8.58, 0.238, 15.8], [0.2, 3.264, 14.437], [0.261, 9.466, 15.971]]}, "structure_after_r2SCAN": {"cell_angstrom": [10.5, 10.5, 27.0], "elements": "O Si Si Si O O O Si O O O Si Si O Si O Si Si Si O Si O O Si O O O Si Si O O O O O Si O O Si O O Si O O O O Si O O Si O O O O Si O Si O O O Si Si O O Si O O O O O O O O O O O O O O O Hf O O O Hf O O O Hf O O Hf O Hf O O O O Hf O O O Hf O O Hf O O Hf Hf Hf O O O Hf O Hf O O O O O Hf Hf Hf Hf O O O Hf Hf O O Hf O O O Hf Hf Hf O Hf O O O O O Sr Sr O Sr Sr O", "tags": "00111100000110111001000110100110001110100111110011010100111110001101111012212111111212121221211121122221122121122121221212122111122212221121222111111111", "positions_angstrom": [[3.377, 3.662, 5.685], [4.443, 4.417, 6.669], [6.978, 6.377, 8.906], [6.638, 3.033, 11.438], [3.05, 9.592, 12.526], [10.123, 8.326, 11.725], [4.053, 10.207, 8.134], [3.452, 9.07, 7.131], [10.32, 10.194, 5.499], [0.429, 7.787, 6.782], [9.6, 4.135, 6.996], [3.302, 0.693, 12.138], [4.564, 10.161, 9.638], [0.727, 4.237, 5.041], [6.798, 3.352, 17.793], [3.896, 0.774, 10.638], [9.41, 9.66, 11.088], [1.226, 7.245, 8.13], [0.24, 4.218, 8.115], [10.104, 0.388, 11.917], [5.361, 7.169, 6.613], [0.87, 9.965, 7.954], [9.397, 2.346, 5.008], [4.671, 4.329, 9.748], [0.68, 1.455, 9.747], [4.699, 8.564, 6.227], [5.539, 9.701, 12.29], [9.644, 3.925, 5.41], [10.428, 0.563, 8.629], [1.68, 1.687, 14.658], [6.983, 1.473, 11.759], [4.219, 6.012, 6.546], [7.773, 5.666, 7.641], [6.551, 6.678, 5.621], [3.07, 2.414, 14.299], [10.086, 5.672, 11.294], [10.001, 3.792, 9.435], [0.819, 9.331, 6.453], [5.358, 4.374, 17.746], [2.749, 7.837, 7.969], [1.814, 3.294, 5.888], [5.561, 3.013, 10.246], [3.833, 2.591, 15.748], [4.052, 1.434, 13.38], [1.831, 6.947, 11.866], [0.471, 7.062, 11.057], [6.019, 4.172, 6.276], [0.948, 5.666, 8.227], [6.64, 10.452, 11.355], [3.655, 4.773, 10.912], [9.992, 1.498, 7.375], [9.374, 10.159, 9.533], [1.41, 1.772, 5.478], [9.591, 4.179, 10.913], [2.364, 9.515, 6.003], [7.235, 5.285, 6.131], [1.912, 1.463, 12.042], [2.694, 3.73, 13.49], [0.638, 7.681, 9.574], [0.506, 1.606, 11.344], [4.3, 8.665, 11.905], [4.112, 3.984, 8.194], [5.928, 7.349, 8.141], [10.37, 1.303, 5.794], [7.919, 9.518, 11.655], [7.877, 6.994, 10.041], [1.483, 3.366, 7.486], [4.568, 7.207, 12.417], [4.161, 8.73, 10.293], [5.914, 5.398, 9.7], [8.014, 3.92, 11.105], [8.346, 4.826, 5.015], [0.04, 4.805, 16.588], [3.157, 5.988, 19.93], [10.156, 0.737, 19.927], [8.127, 2.217, 18.166], [6.656, 8.515, 19.74], [4.824, 7.356, 18.022], [6.579, 2.539, 16.244], [3.168, 8.856, 17.65], [6.734, 7.465, 16.101], [1.367, 7.325, 18.077], [6.12, 3.846, 12.744], [10.157, 4.514, 21.316], [8.477, 9.801, 17.56], [8.405, 3.22, 21.687], [8.086, 4.479, 17.544], [1.406, 1.851, 20.21], [10.117, 2.024, 16.276], [4.906, 8.473, 21.695], [3.157, 4.513, 21.312], [3.184, 10.49, 16.231], [4.908, 1.85, 20.21], [6.378, 10.104, 15.867], [1.56, 6.036, 14.274], [4.336, 5.727, 14.462], [3.155, 3.262, 19.726], [10.14, 8.704, 17.557], [4.917, 1.998, 18.141], [1.41, 5.66, 21.746], [3.156, 0.735, 19.924], [8.406, 7.106, 20.227], [1.406, 3.22, 21.68], [8.522, 5.243, 14.333], [4.907, 6.092, 16.326], [8.407, 10.917, 21.744], [10.157, 5.99, 19.934], [6.717, 8.825, 17.568], [10.155, 9.77, 21.322], [1.272, 0.811, 16.47], [1.561, 2.383, 17.953], [4.906, 3.219, 21.682], [10.149, 3.265, 19.729], [8.299, 6.135, 16.266], [4.907, 5.659, 21.745], [1.446, 6.274, 16.27], [10.147, 8.517, 19.741], [8.404, 8.474, 21.702], [8.466, 7.274, 18.068], [6.655, 3.263, 19.727], [10.416, 3.062, 11.788], [8.406, 1.853, 20.212], [5.022, 0.82, 16.483], [4.909, 7.102, 20.223], [6.658, 4.512, 21.315], [6.537, 5.144, 15.745], [4.962, 9.9, 17.95], [8.515, 2.506, 14.036], [7.122, 3.7, 14.497], [3.156, 9.768, 21.319], [6.658, 5.988, 19.932], [1.408, 10.915, 21.741], [9.876, 3.305, 17.684], [4.905, 10.915, 21.742], [1.404, 8.474, 21.694], [8.408, 5.661, 21.748], [3.159, 5.606, 12.895], [3.478, 3.415, 17.687], [6.657, 9.768, 21.321], [1.348, 9.912, 17.984], [1.407, 7.103, 20.224], [6.657, 0.735, 19.927], [3.154, 8.513, 19.738], [3.017, 5.14, 16.91], [2.978, 7.712, 16.009], [6.165, 10.379, 9.804], [6.992, 6.383, 12.145], [1.199, 8.523, 13.958], [10.098, 7.341, 15.965], [8.472, 0.551, 15.367], [0.099, 3.744, 14.252], [0.119, 9.867, 15.727]]}, "run_times": ["melt and quench of 2 cells with the learned potential PET-MAD, 64 runs (152 atoms): 2,214 to 6,472 s each on 4 vCPUs (AMD EPYC, Intel Xeon).", "r²SCAN relaxation, 128 runs (152 atoms): 79 to 532 s each on 16 vCPUs (AMD EPYC, Intel Xeon).", "HSE06 single point, 4 runs (152 atoms): 392 to 471 s each on 16 vCPUs (AMD EPYC)."]}